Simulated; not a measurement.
{"material": "ZrNBr on WS₂", "family": "stacked monolayers of unlike semiconductors", "design": {"first": "WS2", "second": "ZrNBr"}, "what": "The band offsets of one monolayer on another. The barrier for an electron is the second sheet's conduction edge less the first's, and for a hole the first's valence edge less the second's. Where a sheet's two faces are of different elements, the one named last faces the other sheet. A polar sheet's free structure may be given either way up. No sheet's stability was tested. Structures are Cartesian, in Å.", "method": "Each free sheet is relaxed in r²SCAN+rVV10 within its structure type, after a rough relaxation in PBEsol. Its band edges against the vacuum are HSE06's, with r²SCAN's shift by spin–orbit coupling. A slightly strained common cell, relaxed in r²SCAN+rVV10, adds the dipole that joining makes. It stands for a twisted or incommensurate stack, on which the spacing and binding depend. The sheets' mixing of states and screening of each other are left out, as are excitons, and an alloy is one ordered cell. All is in VASP, without spin polarisation.", "check_against_measurements": {"summary": "No barrier for electrons was scored against a measurement in this family. Five between dichalcogenides of Mo, W or Pt were missed by 0.07 eV on average (Baranowski 2017, Li 2021, Catanzaro 2023, Zhao 2024, Zhang 2025). The one that was found for another sheet, from MoS₂ into BN, is converted from two measurements for holes that disagree (Xing 2020, Huberich 2026), and the calculation is 1.3 eV under their mean. The barrier for holes failed its check, mostly through doubtful measurements that it missed by up to 2.8 eV, as from WSe₂ into SnS₂ (Zribi 2019). It was 0.4 to 0.5 eV too small into BN from three dichalcogenides (Ulstrup 2019, Sushko 2020, Magorrian 2022), and 0.4 too large from MoSe₂ into PbI₂ (Xiao 2020). From WS₂ into GaS it is 0.97 eV, against 0.58 for stoichiometric GaS and 0.92 for a sulphur-poor film (Lu 2021). The least change below is a guess from those misses. No binding energy was checked.", "properties": {"barrier for electrons": {"bar": "unchecked", "least_change_taken_as_resolved": "0.6 eV"}}, "failed": {"barrier for holes": "an error in a change of 1.12 eV, against a bar of 0.35 and 1.07 for predicting no change, mostly through three doubtful measurements among nine"}}, "first": {"name": "WS2", "formula": "WS2", "structure_type": "trigonal prisms, like MoS₂", "edges_against_the_facing_vacuum_eV": {"r2SCAN": {"valence": -5.894, "conduction": -3.929}, "HSE06": {"valence": -6.093, "conduction": -3.777}, "HSE06_with_spin_orbit_shift": {"valence": -5.878, "conduction": -3.834}}, "edges_in_this_cell's_zone": ["K", "K"], "gap_eV": 2.044, "least_direct_gap_eV": 2.044, "vacuum_rise_from_far_to_facing_side_eV": -0.0, "before_relaxing": {"symbols": ["S", "W", "S"], "cell": [[3.1702, 0.0, 0.0], [-1.5851, 2.745474, 0.0], [0.0, 0.0, 17.166287]], "positions": [[0.0, 1.830316, 7.0], [0.0, 0.0, 8.583144], [0.0, 1.830316, 10.166287]]}, "relaxed": {"symbols": ["S", "W", "S"], "cell": [[3.173337, 0.0, 0.0], [-1.586668, 2.74819, 0.0], [0.0, 0.0, 17.126216]], "positions": [[-0.0, 1.832127, 7.0], [-0.0, 0.0, 8.563108], [-0.0, 1.832127, 10.126216]]}}, "second": {"name": "ZrNBr", "formula": "ZrNBr", "structure_type": "like β-ZrNCl", "edges_against_the_facing_vacuum_eV": {"r2SCAN": {"valence": -6.582, "conduction": -4.626}, "HSE06": {"valence": -6.989, "conduction": -4.391}, "HSE06_with_spin_orbit_shift": {"valence": -6.968, "conduction": -4.389}}, "edges_in_this_cell's_zone": ["0.15 Å⁻¹ from Γ", "K"], "gap_eV": 2.579, "least_direct_gap_eV": 3.064, "vacuum_rise_from_far_to_facing_side_eV": -0.0, "before_relaxing": {"symbols": ["Br", "Zr", "N", "N", "Zr", "Br"], "cell": [[3.62, 0.0, 0.0], [-1.81, 3.135012, 0.0], [0.0, 0.0, 20.678366]], "positions": [[1.81, 1.045004, 7.0], [0.0, 0.0, 9.039183], [-0.0, 2.090008, 9.489183], [0.0, 0.0, 11.189183], [-0.0, 2.090008, 11.639183], [1.81, 1.045004, 13.678366]]}, "relaxed": {"symbols": ["Br", "Zr", "N", "N", "Zr", "Br"], "cell": [[3.643729, 0.0, 0.0], [-1.821864, 3.155562, 0.0], [0.0, 0.0, 20.557215]], "positions": [[1.821864, 1.051854, 7.0], [0.0, -0.0, 8.977796], [0.0, 2.103708, 9.415787], [0.0, -0.0, 11.141428], [0.0, 2.103708, 11.579419], [1.821864, 1.051854, 13.557215]]}}, "alignment": "type II, with electrons in ZrNBr and holes in WS₂, 1.42 eV apart", "barriers_from_first_into_second_eV": {"electron": -0.62, "hole": 1.155}, "stack": {"principal_strains": [[-0.0028, -0.0028], [0.0028, 0.0028]], "spacing_A": 3.46, "rigid_binding_meV_per_A2": 15.64, "rise_of_second_sheet_by_the_dipole_eV": -0.066, "before_relaxing": {"symbols": ["S", "W", "S", "S", "W", "S", "S", "W", "S", "S", "W", "S", "Br", "Zr", "N", "N", "Zr", "Br", "Br", "Zr", "N", "N", "Zr", "Br", "Br", "Zr", "N", "N", "Zr", "Br"], "cell": [[6.328924, 0.0, 0.0], [-3.164461, 5.481008, 0.0], [0.0, 0.0, 27.058431]], "positions": [[-0.0, 1.827003, 7.0], [0.0, 0.0, 8.563108], [-0.0, 1.827003, 10.126216], [-1.582231, 4.567507, 7.0], [-1.582231, 2.740504, 8.563108], [-1.582231, 4.567507, 10.126216], [3.164462, 1.827003, 7.0], [3.164462, 0.0, 8.563108], [3.164462, 1.827003, 10.126216], [1.582231, 4.567507, 7.0], [1.582231, 2.740504, 8.563108], [1.582231, 4.567507, 10.126216], [1.364822, 1.997002, 20.058431], [3.474462, 1.997003, 18.080635], [2.419642, 0.17, 17.642644], [3.474462, 1.997003, 15.917003], [2.419642, 0.17, 15.479012], [1.364822, 1.997002, 13.501216], [-1.79964, 3.824005, 20.058431], [0.310001, 3.824006, 18.080635], [-0.74482, 1.997003, 17.642644], [0.310001, 3.824006, 15.917003], [-0.74482, 1.997003, 15.479012], [-1.79964, 3.824005, 13.501216], [4.529283, 0.17, 20.058431], [0.31, 0.17, 18.080635], [2.419642, 3.824005, 17.642644], [0.31, 0.17, 15.917003], [2.419642, 3.824005, 15.479012], [4.529283, 0.17, 13.501216]]}, "relaxed": {"symbols": ["S", "W", "S", "S", "W", "S", "S", "W", "S", "S", "W", "S", "Br", "Zr", "N", "N", "Zr", "Br", "Br", "Zr", "N", "N", "Zr", "Br", "Br", "Zr", "N", "N", "Zr", "Br"], "cell": [[6.328924, 0.0, 0.0], [-3.164461, 5.481008, 0.0], [0.0, 0.0, 27.147452]], "positions": [[-0.000155, 1.827078, 7.000385], [-0.000318, 0.000213, 8.566568], [-0.001608, 1.827169, 10.134157], [-1.58227, 4.567701, 7.0], [4.746461, 2.740787, 8.566886], [-1.581476, 4.569823, 10.129585], [3.164428, 1.827093, 7.000567], [3.164876, 0.000351, 8.566686], [3.164891, 1.827342, 10.135525], [1.582188, 4.567493, 7.000208], [1.582104, 2.740028, 8.567042], [1.58253, 4.564939, 10.132158], [1.364583, 1.99716, 20.147446], [3.474702, 1.996634, 18.169132], [2.419714, 0.169976, 17.733022], [3.474335, 1.996835, 16.007543], [2.420055, 0.170144, 15.571585], [1.365314, 1.997295, 13.591842], [-1.799881, 3.824174, 20.147452], [0.310234, 3.823614, 18.16911], [-0.744677, 1.997045, 17.733082], [0.310228, 3.824091, 16.006635], [-0.745003, 1.997136, 15.571312], [-1.800424, 3.821631, 13.594921], [4.529043, 0.170158, 20.147447], [0.310215, 0.169649, 18.169106], [2.41973, 3.824096, 17.733051], [0.310232, 0.16998, 16.006566], [2.420215, 3.823755, 15.57149], [4.52883, 0.171705, 13.592934]]}}, "run_times": ["r²SCAN+rVV10 relaxation of a free sheet in VASP, on 10×10 k-points (3 atoms): 177 s on 16 vCPUs (AMD EPYC).", "r²SCAN and HSE06 bands of a free sheet in VASP, on 18×18 k-points, 2 runs (3 to 6 atoms): 328 to 741 s each on 16 vCPUs (AMD EPYC, Intel Xeon).", "r²SCAN bands of a free sheet with spin–orbit coupling in VASP, on 36×36 k-points, 2 runs (3 to 6 atoms): 400 to 809 s each on 16 vCPUs (AMD EPYC).", "r²SCAN+rVV10 relaxation of a free sheet in VASP, on 9×9 k-points (6 atoms): 498 s on 16 vCPUs (Intel Xeon).", "r²SCAN+rVV10 search for the stack's spacing in VASP, on 4×4 k-points (30 atoms): 2,302 s on 16 vCPUs (AMD EPYC).", "r²SCAN+rVV10 relaxation of the stack in VASP, on 4×4 k-points (30 atoms): 859 s on 16 vCPUs (Intel Xeon).", "r²SCAN+rVV10 energy and dipole of the stack in VASP, on 4×4 k-points (30 atoms): 255 s on 16 vCPUs (AMD EPYC).", "r²SCAN+rVV10 energy and dipole of the stack's lower sheet in VASP, on 4×4 k-points (12 atoms): 307 s on 16 vCPUs (AMD EPYC).", "r²SCAN+rVV10 energy and dipole of the stack's upper sheet in VASP, on 4×4 k-points (18 atoms): 298 s on 16 vCPUs (AMD EPYC)."]}